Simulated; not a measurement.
{"formula": "Sc2Zn16In", "space_group": "R3m", "property": "optical response and colour of a metal", "method": {"name": "r²SCAN", "program": "dft", "known_error": "In our tests on 21 metals, its reflectance near 633 nm missed the measured one by 4 percentage points in the median, but by 19 to 28 in copper, TiN and AuAl₂, and in an earlier test by 38 in VN."}, "notes": ["The spectrum is that of independent particles, without local fields or spin–orbit coupling. The free electrons' damping isn't calculated, but taken as 0.1 eV. The transitions between bands are smeared by 0.1 eV, and their lifetimes, which would smooth peaks and dips, are left out.", "A reflectance is a flat surface's at normal incidence, and the colour is that of its mirror reflection in daylight. They and ε are means over polarisations. The film is free-standing and has that mean ε, and the sunlight is AM1.5G. The sphere is far smaller than the wavelength, and a value for a range is a mean over photon energy. The dip is the lowest clear local minimum from 390 to 750 nm, and its place is only rough.", "The lowest plasmon is taken as the first energy at which ε₁ rises through zero with an ε₂ under 2, or under 5 if that zero is sharp. The strongest peak of energy loss can lie far higher. Over 8 eV ε₁ often grazes zero, so the plasmon can be many eV wide, and another zero could have counted. Its energy hasn't been tested against measurement."], "structure": {"cell": {"a": 8.86, "c": 12.879}, "sites": [["Sc", "3a", 0, 0, 0], ["Sc", "3a", 0, 0, 0.3244], ["Zn", "3a", 0, 0, 0.5515], ["Zn", "9b", 0.1611, 0.8389, 0.4919], ["Zn", "9b", 0.1621, 0.8379, 0.1471], ["Zn", "9b", 0.177, 0.823, 0.838], ["Zn", "18c", 0.0008, 0.3105, 0.6586], ["In", "3a", 0, 0, 0.7599]], "relaxed_in": "r²SCAN", "starting_structure": "a calculated one from the Alexandria database"}, "values": {"unscreened_plasma_energy_of_free_electrons_eV": 4.31, "least_unscreened_plasma_energy_over_polarisations_eV": 4.16, "polarisation_of_plasmon_and_onset": "none, as they are those of the mean ε", "lowest_plasmon_eV": 12.63, "interband_onset_eV": null, "reflectance_percent": {"450 nm": 68, "550 nm": 61, "633 nm": 59, "650 nm": 59}, "permittivity_at_633_nm": {"ε1": 4.0, "ε2": 32}, "dip_in_reflectance": {"wavelength_nm": 620, "reflectance_percent": 59}, "interband_ε2": {"0.5 eV": 70, "0.75 eV": 61, "1 eV": 42, "1.25 eV": 34, "1.5 eV": 35, "2 eV": 32, "3 eV": 25, "5 eV": 4.5}, "colour_CIELAB": {"L*": 82, "a*": 0, "b*": -5, "C*": 5}, "sunlight_absorbed_by_an_opaque_piece_percent": 36, "daylight_through_a_10_nm_film_percent": 12, "width_of_hyperbolic_range_eV": 0.0, "absorption_of_a_small_sphere_in_water_um2_per_um3": {"400 to 700 nm": 7.8, "700 to 1350 nm": 3.9}, "mean_interband_ε2_from_800_to_2500_nm": 46}, "ground_state": {"method": "r²SCAN", "program": "dft", "energy_above_hull_meV_per_atom": 14, "magnetic_order": "none"}, "notes_on_the_results": {"notes": ["The free electrons' plasma energy is 4.31 eV (4.2 across c and 4.6 along c). The mean ε₁ first rises through zero at 1.21 eV, but with an ε₂ of 35 that is too damped to count as a plasmon. The lowest zero that is sharp, or has little loss, is the plasmon at 12.63 eV.", "The mean ε₂ of the transitions between bands is already over 1 at 0.3 eV, the lowest energy that is looked at, so no onset is given. A clear window, in which it stays under 1 just above the plasmon, is looked for only where the plasmon lies under 5 eV.", "At 633 nm, depending on the polarisation, it reflects 61% across c and 56% along c, a contrast of 5 points.", "The absorption of a small sphere of it in water has no strong, clear peak between 0.5 and 5 eV, but rises to 48 μm² per μm³ by 5 eV. The sphere's plasmon needs ε₁ near −3.5 and a small ε₂.", "From 2.29 eV to 2.54 eV, ε₁ is negative for one polarisation and positive for another, and that is the widest of several such stretches. But to count as hyperbolic it has to be larger in size than ε₂ in both, and no such range is 0.05 eV wide. Within that stretch it comes nearest at 2.45 eV, where ε is −3.8 + 36i across c and 4.0 + 37i along c."]}, "run_times": {"this_property": ["r²SCAN single point with independent-particle optics (19 atoms, 200 k-points, 214 bands, k·p interpolation between the k-points): 7.9 min on 4 vCPUs (Intel Xeon)."]}}